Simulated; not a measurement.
{"formula": "In7GaP8", "space_group": "F-43m", "property": "point defect", "of": {"defect": "Tb on In's site", "site": ["In", "24g", 0.0004, 0.25, 0.25]}, "method": {"name": "HSE06 supercell at one k-point, with the atoms held where r²SCAN+rVV10 left them after a search in PBEsol, and corrected for its size, with the 4f electrons of Tb held in the core, as many as Tb³⁺ has", "program": "VASP 6.6.1, with our DFT code for the band gap and the permittivities, and pydefect 0.10.1 for the correction", "known_error": "This sort of defect wasn't checked systematically, but donors' levels deeper than 0.1 eV were 0.3 eV from measured ones on average, and anion vacancies' 0.5 eV; any level at which the 4f shell of Tb gains or loses an electron is missing, and so is any charge that needs one."}, "notes": ["VASP then ran HSE06 on one of the defect's structures and on the perfect cell, with the atoms held. Those are the states that were stable in r²SCAN or might become so, and the hybrid hasn't tested any other charge. The valence-band top is the perfect cell's highest level, moved by r²SCAN's step from its k-point to the true top, and the gap of 1.4 eV is HSE06's by our DFT code.", "The 4f electrons of Tb are held in the core, so any band edge, level or trapping that they would bring is left out.", "An electron that might trap itself beside it wasn't sought. Only the nearest neighbours are listed, so longer bonds may be left out."], "caution": "The crystal's structure or ground state is in some doubt; see the notes after the results.", "values": {"host_band_gap_eV": 1.41, "stable_charges": [0], "transition_levels": []}, "structure": {"cell": {"a": 11.661}, "sites": [["In", "4a", 0, 0, 0], ["In", "24g", 0.0004, 0.25, 0.25], ["Ga", "4b", 0.5, 0.5, 0.5], ["P", "16e", 0.3804, 0.3804, 0.3804], ["P", "16e", 0.875, 0.875, 0.875]], "relaxed_in": "r²SCAN+rVV10", "starting_structure": "an ordered model of a disordered alloy, made by putting other elements into a structure from the Materials Project or the Crystallography Open Database and relaxing it with the learned potential PET-OMat"}, "ground_state": {"method": "r²SCAN+rVV10", "program": "our DFT code", "energy_above_hull_meV_per_atom": 14, "magnetic_order": "none"}, "notes_on_the_results": {"notes": ["Charges from +2 to −2 were calculated, in a supercell of 64 atoms whose images lie 11.7 Å apart. There, at one mean-value k-point, away from Γ, VASP relaxed 16 defect structures with PBEsol, and then, with r²SCAN+rVV10, the best at each charge that the defect held. A relaxation stops, often at its first step in the second functional, once it is predicted to gain under 4 meV more in the first or 8 meV in the second, and that gain is counted. One that runs out of steps may have up to 50 meV left. The size correction (after Kumagai and Oba) uses a static permittivity of 12.5. Of two sites it is on the one that is lowest at a charge of 0, by 0.07 eV in PBEsol. Its other charges were started only there, and on another site its levels may differ.", "The defect is neutral at every Fermi level, with no level found in the gap. No positive state was found to be stable in the gap. No negative state was found to be stable in the gap.", "Counting from the valence-band top, the study from r²SCAN+rVV10's energies, in the same gap, has no level in the gap.", "At a charge of 0, it has 4 P at 2.67 to 2.71 Å, where In had 4 P at 2.53 to 2.56 Å.", "The remaining notes are on the crystal's structure and ground state.", "At its size, the gap in r²SCAN+rVV10 is typically 20 to 40% too narrow, by our tests, and can be under half the real one."]}, "run_times": {"this_property": ["Our DFT code, r²SCAN single point, 2 runs (16 atoms): 5 s (3×3×3 k-mesh) and 8 s (5×5×5 k-mesh) on 4 vCPUs (AMD EPYC).", "Our DFT code, r²SCAN single point with band energies, 3 runs (16 atoms): from 6 s (3×3×3 k-mesh, bands at 2 k-points) to 12 s (3×3×3 k-mesh, bands at 22 k-points) on 4 vCPUs (AMD EPYC), summing to 28 s.", "Our DFT code, HSE06 single point (16 atoms, 4×4×4 k-mesh): 46 s on 16 vCPUs (AMD EPYC).", "Our DFT code, r²SCAN DFPT Γ-point phonons, permittivity and Born charges with their ground state (16 atoms, 4×4×4 k-mesh, 6×6×6 k-mesh for the density and further k-points of its own for the field's response): 83 s on 16 vCPUs (AMD EPYC).", "pydefect, finite-size charge corrections, 14 runs: 2 s each on 4 vCPUs, summing to 28 s.", "Its runs, timed or not, include those on the perfect crystal, and the semilocal search for the defect's structures."]}}